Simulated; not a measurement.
{"material": "amorphous SiO₂/largely crystalline HfO₂ with an oxide layer of 75% Pb and 25% Sc", "family": "dipole layers between amorphous silica and largely crystalline hafnia", "design": {"dopant": "Sc", "codopant": "Pb", "share": 75}, "added_cations_1e14_per_cm2": {"Pb": 5.44, "Sc": 1.81}, "method": "Learned potentials made this structure. NEP89 quenched the two films, and PET-MAD relaxed them, and then, with every mass set to 25 u, melted the middle of the stack at 5000 K, held it at 3200 K for 4.5 ps, cooled it to 1400 K in 9 ps and then to 100 K, and relaxed it. r²SCAN at 500 eV (PAW, Γ point, dipole correction) then relaxed it for up to 12 steps, towards 0.12 eV/Å. Atoms tagged 0 stayed where the potentials put them, and those tagged 2 moved as one body. The undoped stacks' and crystalline oxides' values were calculated beforehand in the DFT code, with the same PAW files. A threshold shift is the vacuum step of a blank, which is the same stack with a layer of HfO₂, less this stack's.", "check_against_measurements": "This method missed its check: for six elements, differences between mean shifts were 0.32 V off, where 0.25 was allowed and predicting no change gives 0.44. That supports a large change's direction, and not its size. The other quantities are unchecked. No measured shift was compared for Pb. Measured with Sc alone, in other stacks: −0.05 V for a whole film of its oxide, with fixed charge taken out (Adachi et al., ECS Transactions 11(4), 157, 2007).", "limits": "There is no silicon channel, gate metal or fixed charge, and the layer was put at the interface by hand. The potentials have no explicit long-range electrostatics. PET-MAD's energies favour large dipoles more than r²SCAN's do, so it probably exaggerates differences between layers. The slab's free faces can set its gap. The melt's height is fixed by an assumed volume for each oxide, which the added thickness mostly repeats.", "note": "This is one small glass. Its step scatters from glass to glass by 0.6 to 1.2 V, depending on the layer, so only the mean of many is a prediction. A state's shares are as the DFT code divides it among the atoms, and another division would give other shares.", "zero_of_the_shifts": "The blank only adds HfO₂ to HfO₂, which should shift nothing, yet its vacuum step lies 0.26 ± 0.05 V from that of the stack with no layer, for an unknown cause. So the zero of these shifts is unsure by about that much, and those from the blank were mostly more negative than the measured ones.", "threshold_shift_of_all_cells_V": {"mean": -0.781, "standard_error": 0.069, "cells": 127, "mean_from_the_stack_with_no_layer": -0.507}, "r2SCAN": {"vacuum_step_hafnia_less_silica_eV": -1.436, "slab_gap_eV": 3.46, "highest_filled_state_shares": {"Si": 0.04, "O": 0.74, "Hf": 0.0, "Pb": 0.22, "Sc": 0.0}, "lowest_empty_state_shares": {"Si": 0.01, "O": 0.4, "Hf": 0.08, "Pb": 0.49, "Sc": 0.01}, "threshold_shift_V": -0.044, "largest_force_left_eV_per_angstrom": 0.105, "dopants": {"Pb": {"effective_coordination_number": 3.33, "oxygen_bond_angstrom": 2.366, "share_of_its_oxygens_on_Si": 0.58, "share_of_its_oxygens_on_Hf": 0.53}, "Sc": {"effective_coordination_number": 4.52, "oxygen_bond_angstrom": 2.04, "share_of_its_oxygens_on_Si": 0.9, "share_of_its_oxygens_on_Hf": 0.2}}, "Si_O_Si_bridges": 37, "oxygens_on_one_Si": 22, "O_O_bonds": 0}, "structure_from_the_learned_potentials": {"cell_angstrom": [10.5, 10.5, 30.0], "elements": "Si O Si O O O O O O Si O O Si O O O Si O O O Si O O O Si O O O O O Si O Si Si Si Si Si Si O O O O O Si Si O O O Si O O Si O Si Si O O Si O Si O O O O Si O O O O O Si O O Hf O O O O O O O O Hf Hf O Hf O O Hf O O O O O O O O O Hf Hf Hf Hf Hf Hf Hf O Hf O O O O O Hf Hf Hf Hf O O O Hf O O O Hf O O O Hf O O O O O Hf Hf O O O O Hf O Hf O O Pb O Pb O O Pb Pb O Sc O O Pb O Sc O Pb O", "tags": "00101001100001000111111100000101000011100011011011010110011001000110111021122122111211212121211222121211122111121121221122221122221212211212122111111111111111111", "positions_angstrom": [[4.132, 8.754, 6.175], [2.688, 8.373, 5.473], [8.722, 0.207, 13.663], [7.721, 10.191, 6.536], [2.388, 0.824, 13.434], [3.812, 10.216, 6.783], [1.936, 1.716, 6.293], [4.226, 4.125, 10.714], [1.594, 10.222, 10.232], [5.612, 3.394, 6.887], [0.353, 2.418, 8.383], [10.269, 0.332, 6.889], [8.254, 7.881, 8.71], [9.48, 3.095, 10.49], [8.756, 3.938, 8.145], [3.432, 5.638, 8.593], [9.342, 2.672, 8.977], [3.433, 1.392, 11.089], [0.891, 3.536, 14.549], [4.282, 9.898, 9.659], [4.332, 8.774, 10.81], [6.442, 5.313, 10.114], [9.058, 4.911, 15.548], [9.804, 7.562, 16.412], [0.407, 1.832, 6.845], [3.043, 1.366, 8.563], [9.001, 9.326, 8.693], [4.945, 4.82, 6.464], [0.233, 7.231, 5.794], [1.386, 5.937, 16.9], [9.237, 6.753, 6.233], [1.428, 5.957, 10.011], [8.638, 3.799, 6.518], [2.546, 6.866, 9.218], [3.883, 5.871, 7.038], [1.753, 7.31, 6.32], [0.756, 7.03, 15.865], [9.306, 2.409, 17.541], [3.2, 7.714, 10.399], [9.83, 2.774, 6.018], [2.514, 5.866, 6.143], [5.71, 3.415, 8.491], [0.576, 6.223, 14.465], [3.709, 0.695, 12.546], [7.04, 8.724, 6.317], [8.132, 1.667, 16.713], [5.108, 1.317, 13.072], [8.46, 1.379, 8.499], [5.66, 3.846, 10.097], [9.468, 4.681, 13.076], [4.424, 7.41, 7.063], [2.883, 9.267, 16.277], [5.634, 8.903, 5.513], [6.722, 6.674, 10.932], [10.354, 4.734, 14.449], [9.16, 6.843, 7.856], [8.917, 5.226, 5.805], [2.976, 0.404, 9.859], [8.014, 7.352, 10.184], [3.354, 1.25, 6.994], [6.888, 8.104, 7.839], [1.691, 8.334, 15.622], [7.098, 3.296, 6.222], [4.581, 2.198, 6.483], [8.854, 0.055, 7.649], [7.135, 6.374, 12.429], [6.404, 2.746, 11.078], [1.863, 7.658, 7.94], [5.667, 7.905, 10.954], [4.007, 9.556, 12.219], [6.43, 2.23, 12.654], [8.114, 7.74, 5.57], [9.297, 1.537, 24.473], [6.955, 4.819, 19.125], [6.945, 6.498, 15.028], [6.488, 1.534, 24.523], [9.298, 5.039, 24.47], [3.044, 8.77, 17.857], [1.558, 3.285, 22.711], [4.053, 8.535, 24.474], [5.452, 7.973, 19.392], [8.498, 9.877, 18.732], [1.662, 8.512, 19.381], [0.092, 10.284, 24.099], [0.321, 2.43, 16.969], [4.132, 3.404, 20.299], [4.048, 1.542, 24.469], [5.756, 3.062, 19.064], [7.925, 1.536, 23.0], [6.119, 5.73, 17.537], [4.089, 6.784, 22.514], [6.906, 8.209, 16.939], [9.304, 8.537, 24.473], [6.441, 3.487, 13.656], [0.675, 6.669, 19.425], [4.045, 5.039, 24.474], [6.487, 5.035, 24.524], [4.083, 3.292, 22.514], [8.126, 6.516, 16.645], [5.342, 6.786, 24.1], [7.678, 10.113, 16.956], [2.676, 5.037, 22.998], [9.379, 3.088, 20.45], [9.284, 7.038, 20.383], [4.29, 6.721, 20.472], [6.808, 3.286, 22.71], [0.095, 6.786, 24.095], [10.048, 0.811, 14.379], [8.356, 4.97, 20.803], [8.112, 1.482, 20.901], [7.822, 9.957, 14.875], [9.334, 3.284, 22.516], [1.839, 5.17, 18.651], [1.437, 1.907, 19.264], [7.925, 5.036, 22.999], [5.017, 7.545, 17.49], [9.337, 10.284, 22.516], [1.238, 5.036, 24.521], [5.547, 5.141, 20.536], [9.639, 10.479, 20.345], [1.238, 1.535, 24.527], [6.494, 8.537, 24.525], [6.811, 10.285, 22.707], [5.337, 3.286, 24.097], [0.316, 1.631, 20.984], [5.928, 0.208, 17.583], [6.813, 6.787, 22.713], [5.345, 10.284, 24.098], [1.561, 10.286, 22.711], [4.088, 10.282, 22.516], [0.554, 3.832, 19.564], [9.338, 6.787, 22.513], [9.698, 1.621, 18.93], [2.68, 8.537, 23.0], [2.674, 1.536, 23.0], [1.074, 10.404, 19.115], [2.915, 5.056, 20.758], [1.564, 6.788, 22.705], [0.022, 8.67, 20.631], [0.088, 3.284, 24.1], [3.561, 6.336, 18.598], [7.929, 8.536, 23.001], [1.244, 8.534, 24.522], [2.538, 0.318, 16.143], [5.573, 2.26, 16.916], [9.16, 9.62, 12.56], [0.865, 9.395, 12.268], [8.31, 6.438, 18.714], [7.987, 8.516, 20.907], [6.259, 8.364, 13.964], [9.698, 5.287, 10.851], [7.722, 1.297, 12.95], [7.597, 5.017, 13.836], [8.527, 3.66, 18.364], [2.98, 1.786, 20.665], [2.189, 3.716, 10.348], [2.926, 3.354, 18.607], [1.174, 1.617, 15.059], [2.938, 8.311, 20.819], [6.247, 10.082, 20.07], [4.33, 8.568, 15.801]]}, "structure_after_r2SCAN": {"cell_angstrom": [10.5, 10.5, 30.0], "elements": "Si O Si O O O O O O Si O O Si O O O Si O O O Si O O O Si O O O O O Si O Si Si Si Si Si Si O O O O O Si Si O O O Si O O Si O Si Si O O Si O Si O O O O Si O O O O O Si O O Hf O O O O O O O O Hf Hf O Hf O O Hf O O O O O O O O O Hf Hf Hf Hf Hf Hf Hf O Hf O O O O O Hf Hf Hf Hf O O O Hf O O O Hf O O O Hf O O O O O Hf Hf O O O O Hf O Hf O O Pb O Pb O O Pb Pb O Sc O O Pb O Sc O Pb O", "tags": "00101001100001000111111100000101000011100011011011010110011001000110111021122122111211212121211222121211122111121121221122221122221212211212122111111111111111111", "positions_angstrom": [[4.132, 8.754, 6.175], [2.688, 8.373, 5.473], [9.105, 0.349, 13.505], [7.721, 10.191, 6.536], [2.873, 1.072, 13.323], [3.812, 10.216, 6.783], [1.936, 1.716, 6.293], [4.355, 4.202, 10.768], [1.797, 10.39, 10.439], [5.612, 3.394, 6.887], [0.353, 2.418, 8.383], [10.269, 0.332, 6.889], [8.254, 7.881, 8.71], [9.528, 3.11, 10.482], [8.756, 3.938, 8.145], [3.432, 5.638, 8.593], [9.342, 2.672, 8.977], [3.882, 1.442, 10.962], [1.286, 3.611, 14.092], [4.352, 9.841, 9.566], [4.392, 8.754, 10.756], [6.524, 5.352, 9.944], [9.65, 5.066, 15.384], [10.664, 7.65, 16.257], [0.407, 1.832, 6.845], [3.043, 1.366, 8.563], [9.001, 9.326, 8.693], [4.945, 4.82, 6.464], [0.233, 7.231, 5.794], [2.222, 5.97, 16.69], [9.237, 6.753, 6.233], [1.477, 5.922, 10.044], [8.638, 3.799, 6.518], [2.546, 6.866, 9.218], [3.883, 5.871, 7.038], [1.753, 7.31, 6.32], [1.564, 7.056, 15.66], [10.094, 2.575, 17.382], [3.17, 7.76, 10.398], [9.83, 2.774, 6.018], [2.514, 5.866, 6.143], [5.71, 3.415, 8.491], [1.246, 6.266, 14.276], [4.152, 0.78, 12.435], [7.04, 8.724, 6.317], [8.862, 1.863, 16.626], [5.581, 1.324, 12.968], [8.46, 1.379, 8.499], [5.751, 3.896, 10.069], [9.849, 5.01, 12.891], [4.424, 7.41, 7.063], [3.627, 9.344, 16.044], [5.634, 8.903, 5.513], [6.764, 6.634, 10.875], [10.842, 4.89, 14.188], [9.16, 6.843, 7.856], [8.917, 5.226, 5.805], [3.162, 0.45, 9.872], [8.037, 7.417, 10.205], [3.354, 1.25, 6.994], [6.888, 8.104, 7.839], [2.548, 8.307, 15.342], [7.098, 3.296, 6.222], [4.581, 2.198, 6.483], [8.854, 0.055, 7.649], [7.179, 6.267, 12.353], [6.622, 2.894, 11.042], [1.863, 7.658, 7.94], [5.658, 7.801, 10.895], [4.275, 9.618, 12.152], [6.831, 2.343, 12.582], [8.114, 7.74, 5.57], [10.223, 1.697, 24.319], [7.834, 4.998, 18.962], [7.679, 6.818, 14.867], [7.414, 1.695, 24.369], [10.224, 5.2, 24.316], [3.78, 8.822, 17.626], [2.484, 3.446, 22.557], [4.98, 8.696, 24.32], [6.24, 8.166, 19.209], [9.16, 10.184, 18.63], [2.52, 8.666, 19.235], [1.018, 10.444, 23.946], [0.997, 2.656, 16.613], [5.045, 3.585, 20.175], [4.974, 1.702, 24.315], [6.622, 3.252, 18.913], [8.852, 1.697, 22.846], [6.983, 5.889, 17.361], [5.016, 6.945, 22.36], [7.707, 8.425, 16.879], [10.23, 8.698, 24.32], [6.898, 3.537, 13.666], [1.574, 6.794, 19.263], [4.972, 5.2, 24.32], [7.413, 5.195, 24.37], [5.009, 3.453, 22.36], [8.9, 6.758, 16.467], [6.268, 6.946, 23.946], [8.248, 10.41, 16.862], [3.603, 5.197, 22.844], [10.277, 3.257, 20.283], [10.15, 7.176, 20.213], [5.155, 6.879, 20.305], [7.734, 3.447, 22.556], [1.021, 6.946, 23.941], [10.581, 0.832, 14.022], [9.25, 5.139, 20.65], [9.011, 1.666, 20.746], [8.242, 10.284, 14.811], [10.26, 3.445, 22.362], [2.716, 5.302, 18.464], [2.371, 2.032, 19.21], [8.851, 5.197, 22.846], [5.833, 7.7, 17.304], [10.263, 10.445, 22.362], [2.165, 5.197, 24.367], [6.442, 5.323, 20.389], [10.479, 10.656, 20.152], [2.164, 1.695, 24.373], [7.421, 8.698, 24.371], [7.738, 10.445, 22.554], [6.264, 3.447, 23.944], [1.189, 1.783, 20.842], [6.506, 0.445, 17.512], [7.739, 6.948, 22.559], [6.271, 10.445, 23.944], [2.488, 10.447, 22.558], [5.014, 10.443, 22.363], [1.476, 3.96, 19.399], [10.264, 6.948, 22.36], [10.637, 1.793, 18.734], [3.607, 8.698, 22.846], [3.6, 1.697, 22.846], [1.968, 10.564, 18.982], [3.812, 5.207, 20.61], [2.49, 6.948, 22.552], [0.841, 8.83, 20.391], [1.014, 3.445, 23.946], [4.45, 6.43, 18.424], [8.856, 8.697, 22.847], [2.171, 8.695, 24.369], [3.161, 0.36, 15.918], [6.056, 2.496, 16.82], [9.344, 9.575, 12.543], [1.133, 9.506, 12.42], [9.167, 6.609, 18.545], [8.853, 8.64, 20.754], [6.882, 8.576, 13.687], [9.77, 5.346, 10.583], [8.188, 1.462, 12.748], [8.014, 5.155, 13.768], [9.393, 3.812, 18.28], [3.894, 1.946, 20.572], [2.308, 3.703, 10.632], [3.846, 3.459, 18.458], [1.668, 1.77, 14.809], [3.805, 8.46, 20.663], [7.081, 10.255, 19.964], [5.14, 8.74, 15.621]]}, "run_times": ["melt and quench of 2 cells with the learned potential PET-MAD, 64 runs (161 atoms): 2,574 to 8,389 s each on 4 vCPUs (AMD EPYC, Intel Xeon).", "r²SCAN relaxation, 128 runs (161 atoms): 114 to 1,259 s each on 16 vCPUs (AMD EPYC, Intel Xeon).", "HSE06 single point, 4 runs (161 atoms): 429 to 962 s each on 16 vCPUs (AMD EPYC, Intel Xeon)."]}